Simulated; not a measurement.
{"formula": "NaCaAlF6", "space_group": "P321", "property": "surface energy and band edges", "of": {"face": "(1 1 -2 1)", "terminations": ["F, with F at 0.25 Å and AlF4 at 0.60 Å beneath it as cut", "F, with F at 0.20 Å, F at 0.46 Å and F at 0.56 Å beneath it as cut"]}, "method": {"name": "r²SCAN on a slab", "program": "dft"}, "notes": ["The cut breaks 4.8 Ca–F (2.25 to 2.31 Å), 3.8 Na–F (2.18 to 2.31 Å) and 2.9 Al–F (1.81 Å) bonds per nm², for the two new faces together.", "The slab's two sides differ, so its energy and stress are their means, and any pair of numbers is in the order of the terminations.", "The slab is bare and stoichiometric. A learned potential (PET-OMat) chose its cut.", "The remaining notes are on the crystal's structure and ground state.", "The gap of a halide in r²SCAN is typically 25 to 35% too narrow, by our tests."], "caution": "Some of these results are doubtful; see the notes after them.", "structure": {"cell": {"a": 8.913, "c": 5.055}, "sites": [["Na", "3e", 0.2877, 0, 0], ["Ca", "3f", 0.6284, 0, 0.5], ["Al", "1b", 0, 0, 0.5], ["Al", "2d", "1/3", "2/3", -0.0004], ["F", "6g", 0.0852, 0.8913, 0.2992], ["F", "6g", 0.1428, 0.5542, 0.2076], ["F", "6g", 0.2248, 0.7492, 0.7919]], "relaxed_in": "r²SCAN", "starting_structure": "a measured one from the Crystallography Open Database", "slab": {"atoms": 162, "thickness_A": 20.1, "surface_cell": {"a": 10.25, "b": 10.25, "gamma": 97.8}}}, "values": {"mean_surface_energy_J_per_m2": null, "ionisation_energy_eV": null, "electron_affinity_eV": null}, "ground_state": {"method": "r²SCAN", "program": "dft", "energy_above_hull_meV_per_atom": 0, "magnetic_order": "none"}, "notes_on_the_results": {"notes": ["As cut, the slab has an electric field inside, from a polar cut or from charge that passes between its sides, and it wasn't relaxed. Another termination of this face needn't have one. Such a field tilts a slab's levels, and makes its energy depend on its thickness. So its figures are unreliable, and none is given as a value."], "on_the_method": {"known_error": "None applies, since it gives no value."}}, "run_times": {"this_property": ["The learned potential PET-OMat, first guess at the structure, which DFT may not use (27 atoms): 7 s on 4 vCPUs (AMD EPYC).", "The learned potential PET-OMat, screening and relaxations of candidate slabs, 5 runs: from 2.5 min (at most 128 atoms, 1 face) to 8.6 min (at most 200 atoms, 5 faces) on 16 vCPUs (AMD EPYC), summing to 27 min.", "r²SCAN single point, 19 runs: from 11 s (54 atoms, 6 k-points, cell with vacuum) to 16 min (162 atoms, 36 k-points, cell with vacuum) on 16 vCPUs (AMD EPYC), summing to 60 min.", "r²SCAN single point, 5 runs: from 14 s (27 atoms, 32 k-points) to 74 s (81 atoms, 8 k-points, cell with vacuum) on 4 vCPUs, summing to 2.7 min.", "r²SCAN relaxation in a fixed cell, 5 runs (8 k-points, cell with vacuum): from 30 s (54 atoms, 5 steps) to 2.8 min (135 atoms, 11 steps) on 16 vCPUs (AMD EPYC), summing to 5.1 min.", "r²SCAN relaxation in a fixed cell (81 atoms, 8 k-points, cell with vacuum, 5 steps): 5 s on one H100 GPU.", "r²SCAN single point with band energies, 3 runs (cell with vacuum): from 65 s (81 atoms, 12 k-points, bands at 22 k-points) to 2.6 min (135 atoms, 8 k-points, bands at 22 k-points) on 16 vCPUs (AMD EPYC), summing to 5.8 min.", "r²SCAN single point with band energies, 2 runs (27 atoms, bands at 1 k-point): 12 s (18 k-points) and 16 s (36 k-points) on 4 vCPUs (AMD EPYC).", "HSE06 single point with band energies (27 atoms, 18 k-points, bands at 1 k-point): 24 s on 16 vCPUs (AMD EPYC).", "HSE06 single point, 2 runs (54 atoms, 6 k-points, cell with vacuum): 65 to 71 s each on 16 vCPUs (AMD EPYC).", "Together these used 27 vCPU-hours and 5 s of an H100.", "These runs were for 7 cuts of its faces together."]}}